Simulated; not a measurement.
{"formula": "LiHgPS4", "space_group": "I-4", "property": "Bader charges", "method": {"name": "r²SCAN, with Bader's analysis of the density", "program": "our DFT code", "known_error": "In our tests on over 100 crystals, our DFT code's and VASP's mean charges of an element differed by 0.01 e in the median, and by about 0.3 e at most, in perchlorates, where our DFT code's match a calculation with all the electrons."}, "notes": ["A Bader charge is not an oxidation state: in a salt it's usually smaller, and in an alloy it also counts how the atoms share the space.", "Our own script averages the atoms' charges, and gives any maximum of the density on a bond between two like atoms of a non-metal or metalloid to those atoms.", "The values leave out spin–orbit coupling.", "The remaining notes are on the crystal's structure and ground state.", "The gap in r²SCAN is typically 20 to 30% too narrow, by our tests."], "values": {"mean_charges_e": {"Li": 0.89, "Hg": 0.64, "P": 1.61, "S": -0.78}, "mean_basin_volumes_Å3": {"Li": 3.7, "Hg": 24.5, "P": 10.3, "S": 31.3}}, "structure": {"cell": {"a": 5.952, "c": 9.345}, "sites": [["Li", "2a", 0, 0, 0], ["Hg", "2b", 0, 0, 0.5], ["P", "2c", 0, 0.5, 0.25], ["S", "8g", 0.2012, 0.2807, 0.1396]], "relaxed_in": "r²SCAN", "starting_structure": "a calculated one, made by putting other elements into a structure from the Materials Project or the Crystallography Open Database and relaxing it with the learned potential PET-OMat"}, "ground_state": {"method": "r²SCAN", "program": "our DFT code", "energy_above_hull_meV_per_atom": 0, "magnetic_order": "none"}, "run_times": {"this_property": ["Our DFT code, r²SCAN single point with Bader charges (7 atoms, 245 k-points): 11 s on 4 vCPUs (AMD EPYC)."]}}